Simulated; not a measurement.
{"formula": "Sr2SnS4", "space_group": "Pnma", "property": "relaxed structure and formation energy", "method": {"name": "r²SCAN+rVV10", "program": "dft"}, "notes": ["A learned potential took the relaxation's first steps, and DFT finished it. No distortion of lower symmetry was looked for, except any that an order of spins or orbitals brings, so the crystal may be unstable against one.", "The values with spin–orbit coupling rest on a further run, with no atom moved. All the others leave it out.", "The hull is built from a list of measured and predicted phases of these elements, in the same method. Most of those were relaxed by a learned potential and then loosely by DFT, which in a few left the potential's cell as it was.", "A label such as Sr1 counts that element's sites, in the structure's order.", "The formation energy is relative to fcc Sr (ferromagnetic in r²SCAN+rVV10, unlike the real metal; the moments lower that metal by about 8 meV per Sr atom), grey Sn and orthorhombic S₈.", "The gap in r²SCAN+rVV10 is typically 20 to 30% too narrow, by our tests."], "structure": {"cell": {"a": 14.446, "b": 8.673, "c": 6.719}, "sites": [["Sr", "4a", 0, 0, 0], ["Sr", "4c", 0.2249, 0.25, 0.4839], ["Sn", "4c", 0.4049, 0.25, 0.9131], ["S", "4c", 0.058, 0.25, 0.7305], ["S", "4c", 0.4072, 0.25, 0.2661], ["S", "8d", 0.1702, 0.5337, 0.2571]], "relaxed_in": "r²SCAN+rVV10", "before_relaxation": {"source": "a guess, made by putting other elements into another crystal's structure, and relaxing or resizing it with learned potentials", "space_group": "Pnma", "cell": {"a": 14.579, "b": 8.675, "c": 6.763}, "sites": [["Sr", "4a", 0, 0, 0], ["Sr", "4c", 0.2238, 0.25, 0.4895], ["Sn", "4c", 0.4034, 0.25, 0.9164], ["S", "4c", 0.0553, 0.25, 0.7277], ["S", "4c", 0.4051, 0.25, 0.2681], ["S", "8d", 0.1699, 0.5333, 0.2585]]}}, "values": {"formation_energy_eV_per_atom": -1.646, "energy_above_hull_meV_per_atom": 22, "cohesive_energy_eV_per_atom": 4.45, "band_gap_eV": 2.88, "gap_is_direct": true, "least_direct_gap_eV": 2.88, "density_g_per_cm3": 3.33, "volume_Å3_per_atom": 30.07, "magnetic_order": "none", "formation_energy_with_spin_orbit_eV_per_atom": -1.644, "band_gap_with_spin_orbit_eV": 2.86, "least_direct_gap_with_spin_orbit_eV": 2.86, "dimensions_of_bonding": 3, "is_polar": false, "nearest_neighbours_Å": {"Sn–S": 2.37, "Sr–S": 2.92}, "neighbours": {"Sr1": "6 S (2 at 2.95, 2 at 2.99 and 2 at 3.02 Å) [SrS₆ octahedron, angles 79 to 101°]", "Sr2": "6 S at 2.92 to 3.03 Å [SrS₆ octahedron, angles 76 to 110°]", "Sn": "4 S (1 at 2.37 and 3 at 2.41 Å) [SnS₄ tetrahedron, angles 102 to 116°]", "S1": "1 Sn at 2.41 Å and 3 Sr (1 at 2.92 and 2 at 2.95 Å)", "S2": "1 Sn at 2.37 Å and 3 Sr (2 at 2.99 and 1 at 3.01 Å)", "S3": "1 Sn at 2.41 Å and 3 Sr (1 at 3.00, 1 at 3.02 and 1 at 3.03 Å)"}, "shortest_distances_of_other_pairs_Å": {"Sr–Sn": 3.78}, "lowest_mixture_of_other_formulas": [{"formula": "SrSnS3", "space_group": "Pnma", "share_of_atoms": 0.714, "formation_energy_eV_per_atom": -1.339, "structure_is_from": "the Materials Project"}, {"formula": "SrS", "space_group": "Fm-3m", "share_of_atoms": 0.286, "formation_energy_eV_per_atom": -2.489, "structure_is_from": "the Materials Project"}], "energy_above_that_mixture_meV_per_atom": 22}, "measured": ["Measured on Sr2SnS4 (orthorhombic): density 3.76 g/cm³ (calculated from X-ray cell).", "Measured on Sr2SnS4 (orthorhombic): density 3.66 g/cm³ (calculated from larger X-ray cell).", "Measured on Sr2SnS4 (Ama2): volume 26.61 Å³/atom (diffraction)."], "notes_on_the_results": {"notes": ["Through its 6 S, Sr1 shares edges with 4 Sr and 2 Sn, and corners with 4 Sr (Sr–S–Sr 115 to 126°) and 2 Sn. Through its 6 S, Sr2 shares edges with 2 Sr and 1 Sn, and corners with 8 Sr (Sr–S–Sr 115 to 133°) and 4 Sn. Through its 4 S, Sn shares edges with 3 Sr, and corners with 6 Sr.", "Another structure of this formula, a measured one (COD 1536641) in space group Ama2, lies 2 meV per atom below the crystal, which counts as a tie, and its volume is about 11% smaller.", "The relaxed crystal is itself among the listed phases, one built by analogy with a form of Ca₂SnS₄.", "No moments survive from a start with parallel spins.", "The band gap is direct, at Γ."], "on_the_method": {"known_error": "On compounds with a large volume per atom in our tests, it missed measured formation enthalpies by 0.06 eV per atom and volumes by 1.7% on average. Its competing phases and elements may have used any of our builds. Put on one zero, their energies agreed within 0.13 meV per atom in nine of ten, but about one magnetic run in fifty ended in another state."}}, "run_times": {"relaxation_and_ground_state": ["The learned potential PET-MAD, first guess at the structure, which DFT may not use (28 atoms): 16 s on 4 vCPUs (AMD EPYC).", "r²SCAN+rVV10 single point, 2 runs (28 atoms): 11 s (48 k-points) and 14 s (12 k-points, spin-polarised) on 16 vCPUs (AMD EPYC).", "r²SCAN+rVV10 single point (28 atoms, 8 k-points): 14 s on 4 vCPUs (AMD EPYC).", "r²SCAN+rVV10 relaxation (28 atoms, 12 k-points, 5 steps): 15 s on 16 vCPUs (AMD EPYC).", "r²SCAN+rVV10 single point with band energies, 3 runs (28 atoms, 12 k-points): from 10 s (bands at 8 k-points) to 27 s (bands at 50 k-points) on 16 vCPUs (AMD EPYC), summing to 49 s.", "r²SCAN+rVV10+SOC single point with band energies (28 atoms, 8 k-points, bands at 11 k-points): 32 s on 16 vCPUs (AMD EPYC).", "Together these used 34 vCPU-minutes."]}}